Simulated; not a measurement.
{"formula": "Y2AgZn4Al3", "space_group": "P-4m2", "property": "relaxed structure and formation energy", "method": {"name": "r²SCAN", "program": "dft", "known_error": "On alloys and other crystals with few anions or none in our tests, it missed measured formation enthalpies by 0.05 eV per atom and volumes by 1.5% on average. Its competing phases and elements may have used any of our builds. Put on one zero, their energies agreed within 0.13 meV per atom in nine of ten, but about one magnetic run in fifty ended in another state."}, "notes": ["A learned potential took the relaxation's first steps, and DFT finished it. No distortion of lower symmetry was looked for, except any that an order of spins or orbitals brings, so the crystal may be unstable against one.", "The hull is built from a list of measured and predicted phases of these elements, in the same method. Most of those were relaxed by a learned potential and then loosely by DFT, which in a few left the potential's cell as it was.", "In our tests the cohesive energies of 22 transition metals missed by 0.4 eV per atom on average, and a compound carries its elements' errors in proportion.", "The states at the Fermi level are averaged over about 0.1 eV.", "A label such as Zn1 counts that element's sites, in the structure's order.", "The formation energy is relative to hcp Y (ferromagnetic in r²SCAN, unlike the real metal; the moments lower that metal by about 40 meV per Y atom), fcc Ag, hcp Zn and fcc Al.", "Our list of phases has no other structure of this formula, so none was compared."], "structure": {"cell": {"a": 4.169, "c": 10.695}, "sites": [["Y", "2g", 0, 0.5, 0.256], ["Ag", "1a", 0, 0, 0], ["Zn", "1c", 0.5, 0.5, 0.5], ["Zn", "1d", 0, 0, 0.5], ["Zn", "2g", 0, 0.5, 0.8589], ["Al", "1b", 0.5, 0.5, 0], ["Al", "2g", 0, 0.5, 0.6338]], "relaxed_in": "r²SCAN", "before_relaxation": {"source": "a calculated one from the Alexandria database", "space_group": "P-4m2", "cell": {"a": 4.182, "c": 10.876}, "sites": [["Y", "2g", 0, 0.5, 0.2564], ["Ag", "1a", 0, 0, 0], ["Zn", "1c", 0.5, 0.5, 0.5], ["Zn", "1d", 0, 0, 0.5], ["Zn", "2g", 0, 0.5, 0.8576], ["Al", "1b", 0.5, 0.5, 0], ["Al", "2g", 0, 0.5, 0.6345]]}}, "values": {"formation_energy_eV_per_atom": -0.375, "energy_above_hull_meV_per_atom": 56, "cohesive_energy_eV_per_atom": 3.15, "band_gap_eV": 0.0, "states_at_fermi_level_per_eV_per_atom": 0.34, "unenhanced_sommerfeld_coefficient_mJ_per_K2_per_mol_of_atoms": 0.81, "density_g_per_cm3": 5.61, "volume_Å3_per_atom": 18.59, "magnetic_order": "none", "dimensions_of_bonding": 3, "is_polar": false, "nearest_neighbours_Å": {"Zn–Al": 2.41, "Ag–Zn": 2.57, "Y–Al": 3.17}, "neighbours": {"Y": "6 Al (4 at 3.17 and 2 at 3.44 Å), 8 Zn (4 at 3.19 and 4 at 3.34 Å) and 2 Ag at 3.44 Å", "Ag": "4 Zn at 2.57 Å, 4 Al at 2.95 Å and 4 Y at 3.44 Å [distorted cuboctahedron]", "Zn1 and Zn2": "4 Al at 2.53 Å, 4 Zn at 2.95 Å and 4 Y at 3.34 Å [distorted cuboctahedron]", "Zn3": "3 Al (1 at 2.41 and 2 at 2.57 Å), 2 Ag at 2.57 Å and 4 Y at 3.19 Å", "Al1": "4 Zn at 2.57 Å, 4 Ag at 2.95 Å and 4 Y at 3.44 Å [distorted cuboctahedron]", "Al2": "5 Zn (1 at 2.41 and 4 at 2.53 Å) and 4 Y at 3.17 Å"}, "lowest_mixture_of_other_formulas": [{"formula": "YZn2Al2", "space_group": "I4/mmm", "share_of_atoms": 0.562, "formation_energy_eV_per_atom": -0.467, "structure_is_by_analogy": true}, {"formula": "Y2Ag4Al3", "space_group": "C2/m", "share_of_atoms": 0.225, "formation_energy_eV_per_atom": -0.415, "structure_is_from": "our own calculations"}, {"formula": "YZn5", "space_group": "P6/mmm", "share_of_atoms": 0.169, "formation_energy_eV_per_atom": -0.345, "structure_is_from": "the Materials Project"}, {"formula": "Y3Zn11", "space_group": "Immm", "share_of_atoms": 0.044, "formation_energy_eV_per_atom": -0.381, "structure_is_from": "the Materials Project"}], "energy_above_that_mixture_meV_per_atom": 56}, "notes_on_the_results": {"notes": ["No lower state came from starting with parallel or opposed spins."]}, "run_times": {"relaxation_and_ground_state": ["The learned potential PET-MAD, first guess at the structure, which DFT may not use (10 atoms): 12 s on 4 vCPUs (AMD EPYC).", "r²SCAN single point, 8 runs (10 atoms): from 10 s (196 k-points, light settings) to 28 s (196 k-points, spin-polarised, light settings) on 4 vCPUs (AMD EPYC), summing to 2.2 min.", "r²SCAN single point, 4 runs (20 atoms, spin-polarised, light settings): from 15 s (98 k-points) to 21 s (108 k-points) on 16 vCPUs (AMD EPYC), summing to 74 s.", "r²SCAN relaxation (10 atoms, 196 k-points, 5 steps): 22 s on 4 vCPUs (AMD EPYC).", "r²SCAN relaxation (10 atoms, 486 k-points, 5 steps): 16 s on 16 vCPUs (AMD EPYC).", "r²SCAN single point with band energies (10 atoms, 256 k-points, bands at 126 k-points): 12 s on 16 vCPUs (AMD EPYC).", "Together these used 38 vCPU-minutes."]}}